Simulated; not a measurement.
{"formula": "TbYSi2O7", "space_group": "C2", "property": "refractive index and optical absorption", "method": {"name": "r²SCAN by independent particles, moved to HSE06's gap, without excitons, local fields, phonons or spin–orbit coupling", "program": "our DFT code", "known_error": "We have no test with 4f electrons held in the core, and in our tests on 54 other crystals with direct gaps over 1.2 eV, it missed the refractive index measured below the gap by 3% on average."}, "notes": ["The 4f electrons of Tb are held in the core, so every transition from or to them is missing, and the real crystal can absorb light below these onsets.", "The onsets share the error of HSE06's gap. In our tests on 19 crystals other than halides to which it gave over 6 eV, HSE06 missed the measured gap, mostly an edge of absorption, by 0.65 eV on average, and was usually too narrow.", "The remaining notes are on the crystal's structure and ground state.", "Tb is calculated as trivalent, with its 4f electrons held in the core, so their moment and levels are left out. Its PAW file is pslibrary's, regenerated with an added f projector that was set by agreement with VASP.", "Tb's filled 4f level can really lie above the anions' bands, and narrow the gap greatly.", "The gap in r²SCAN is usually too narrow, unless a real 4f level lies inside it."], "values": {"refractive_index_at_long_wavelengths": 1.71, "electronic_permittivity": 2.93, "refractive_index_at_589_nm": 1.73, "refractive_index_at_589_nm_by_polarisation": {"at 3° from c": 1.69, "along b": 1.74, "nearly perpendicular to the bc plane": 1.75}, "birefringence_at_long_wavelengths": 0.054, "birefringence_at_589_nm": 0.056, "abbe_number": 64, "onset_of_direct_absorption_at_1_per_μm_eV": 7.23, "onset_above_band_gap_eV": 0.69, "onset_of_direct_absorption_at_10_per_μm_eV": 7.63, "direct_absorption_at_589_nm_per_μm": 0, "efficiency_of_an_ideal_solar_cell_0.5_μm_thick_by_direct_absorption_percent": 0.0}, "structure": {"cell": {"a": 6.899, "b": 9.008, "c": 4.735, "beta": 101.7}, "sites": [["Tb", "2a", 0, 0, 0], ["Y", "2a", 0, 0.3877, 0], ["Si", "4c", 0.2178, 0.695, 0.4133], ["O", "2b", 0, 0.699, 0.5], ["O", "4c", 0.1208, 0.1944, 0.2857], ["O", "4c", 0.234, 0.5458, 0.2237], ["O", "4c", 0.2381, 0.843, 0.2226]], "relaxed_in": "r²SCAN", "starting_structure": "a calculated one from the Alexandria database"}, "ground_state": {"method": "r²SCAN", "program": "our DFT code", "energy_above_hull_meV_per_atom": 2, "magnetic_order_without_4f_moments": "none"}, "notes_on_the_results": {"notes": ["Every transition is moved up by 1.14 eV, which makes the least direct gap 6.54 eV, as in HSE06. That is also its band gap.", "The transition across r²SCAN's least direct gap, at Γ, is weak: its Kane energy 2|p|²/m is 0.38 eV, as a mean over polarisations. The first transition at that point whose mean Kane energy is 1 eV or more lies 1.01 eV higher.", "Direct absorption that is under 1 per μm, but can still matter in a thick piece, begins at the least direct gap of 6.54 eV.", "Some polarisation reaches 1 per μm at 6.71 eV, and at 7.54 eV all of them do, a spread of 0.83 eV. The first polarisation lies at 30° from a and the last perpendicular to the ab plane, 61° apart.", "Up to 14 eV, the mean ε₂, smoothed by 0.1 eV, has peaks of 4.4 at 11.6 eV and 3.7 at 12.8 eV."]}, "run_times": {"this_property": ["Our DFT code, HSE06 single point with band energies (11 atoms, 36 k-points, bands at 4 k-points): 38 s on 16 vCPUs (Intel Xeon).", "Our DFT code, r²SCAN single point with independent-particle optics (11 atoms, 120 k-points, 60-point k-mesh for the optics, 79 bands, k·p interpolation between the k-points): 94 s on 4 vCPUs (Intel Xeon).", "Our DFT code, r²SCAN single point with independent-particle optics (11 atoms, 120 k-points, 1 k-point for the optics, 31 empty bands): 24 s on 4 vCPUs (Intel Xeon).", "Together these used 18 vCPU-minutes."]}}